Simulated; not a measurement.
{"formula": "CaFeAgP", "space_group": "P4/nmm", "property": "magnetic moments under pressure", "method": {"name": "r²SCAN, from cells of slightly less and more volume with the shape and atoms relaxed, at 0 K", "program": "dft", "known_error": "In our tests of r²SCAN on three strongly magnetic metals, the net moment's fall with pressure was within 12% of the measured one in two of them, but three times too small in YFe₂, and in 29 crystals whose d ln m/d ln V was 1 or more, another meta-GGA found no magnetic order in half, and typically differed by a factor of two in the rest."}, "notes": ["The remaining notes are on the crystal's structure and ground state.", "r²SCAN puts the magnetic metals Cr, Fe and Co too low in energy beside many of their compounds, so one that has been made can seem unstable, most of all where that element is among its competing phases.", "In square sheets of Fe in tetrahedra, r²SCAN gives moments that are too large, and often a gap. Real crystals with such sheets are mostly metals, with smaller moments or, as in FeSe and LiFeAs, no magnetic order.", "r²SCAN can give a metal moments that are too large, or that the real one lacks, and can choose the wrong order."], "caution": "The crystal's structure or ground state is in some doubt; see the notes after the results.", "values": {"log_moment_slope_with_log_volume": 0.82, "hydrostatic_bulk_modulus_GPa": 60.1}, "structure": {"origin_choice": 2, "cell": {"a": 3.805, "c": 10.518}, "sites": [["Ca", "2c", 0.25, 0.25, 0.249], ["Fe", "2a", 0.75, 0.25, 0], ["Ag", "2b", 0.75, 0.25, 0.5], ["P", "2c", 0.25, 0.25, 0.8759]], "relaxed_in": "r²SCAN", "starting_structure": "a calculated one from the Alexandria database"}, "ground_state": {"method": "r²SCAN", "program": "dft", "energy_above_hull_meV_per_atom": 102, "magnetic_order": "antiferromagnetic"}, "notes_on_the_results": {"notes": ["With 2% less and more volume (steps of 0.02 in ln V), and the shape and atoms relaxed, in the same magnetic order, the pressure changes by +1.25 and −1.15 GPa, which is a bulk modulus of 60.1 GPa. Each 1% of volume changes a by 0.22% and c by 0.56%.", "The integral of the spin density's size, which is 0.70 μB per atom, changes by −1.69% when squeezed and by +1.60% when stretched, so d ln m/d ln V is 0.82.", "The remaining notes are on the crystal's structure and ground state.", "In its magnetic order, a distortion strains the crystal by up to 0.9%, which is averaged out in the structure that is given."]}, "run_times": {"this_property": ["r²SCAN relaxation in a fixed cell, 8 runs (16 atoms, 294 k-points, spin-polarised): from 16 s (2 steps) to 66 s (3 steps) on 16 vCPUs, summing to 5.0 min."]}}